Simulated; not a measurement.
{"formula": "CeCo3B2", "space_group": "P6/mmm", "property": "sound speeds, the Debye temperature, and rough estimates of the thermal conductivity", "method": {"name": "Christoffel's equation for sound, starting from the crystal as relaxed in AM05", "program": "VASP 6.6.1", "run_in": "AM05", "by_quantity": ["Debye temperature, longitudinal speed of sound, transverse speed of sound: AM05, from the elastic constants"], "in_general": "The elastic constants, from strained cells in the ground state's own method, give the speeds and the Debye temperature. Cahill's model gives the conductivity of a glass, and Slack's formula a rough one for the crystal, with no scattering calculated and the anharmonicity guessed from Poisson's ratio. In our test on 51 measured crystals, with r²SCAN's elastic constants, Slack's was typically off by a factor of 2.6, either way. The ground state's own program gives the stresses. Our own scripts fit the elastic constants to them, and apply the published formulas."}, "caution": "Some of these results are doubtful; see the notes after them.", "structure": {"cell": {"a": 4.969, "c": 2.981}, "sites": [["Ce", "1a", 0, 0, 0], ["Co", "3g", 0.5, 0, 0.5], ["B", "2c", "1/3", "2/3", 0]], "relaxed_in": "AM05", "starting_structure": "a measured one from the Crystallography Open Database"}, "values": {"longitudinal_sound_speed_of_a_polycrystal_in_km/s": 6.91, "shear_sound_speed_of_a_polycrystal_in_km/s": 3.73, "Debye_mean_of_the_sound_speeds_in_km/s": 4.17, "highest_sound_speed_in_any_direction_in_km/s": 7.07, "lowest_sound_speed_in_any_direction_in_km/s": 3.25, "acoustic_impedance_of_a_polycrystal_in_MRayl": 60.9, "Debye_temperature_from_the_elastic_constants_in_K": 565, "least_lattice_thermal_conductivity_at_300_K_by_Cahill's_model_in_W/(m_K)": 1.32, "lattice_thermal_conductivity_at_300_K_by_Slack's_formula_in_W/(m_K)": null}, "notes_on_the_results": {"notes": ["Sound, from the elastic constants by VASP's AM05: in a polycrystal 6.91 km/s lengthwise and 3.73 in shear, from a bulk modulus of 257 GPa, a shear modulus of 123 GPa and a density of 8.82 g/cm³. Its acoustic impedance is 60.9 MRayl.", "The three waves' speeds in km/s are 6.94, 4.26 and 3.77 along a; 6.65, 3.77 and 3.77 along c. Over all directions they range from 3.25 to 7.07.", "Debye temperature: 565 K, from a mean speed of 4.17 km/s, which is over the single crystal's directions and weights the slowest waves most.", "Cahill's model gives 1.32 W/(m K) at 300 K for the conductivity that its lattice would have as a glass, which is roughly the least that it could have.", "In AM05 it is a metal, whose electrons carry and scatter heat, so Slack's estimate is left out.", "The constants are rough, as the different strains' results disagree by up to 41 GPa."], "on_the_method": {"caveats": ["The constants are rough, as the different strains' results disagree by up to 41 GPa."]}}, "run_times": {"this_calculation": ["The learned potential PET-OMat, finite-difference Hessian to precondition DFT's relaxation, 4 runs (6 atoms): 1 to 10 s each on 4 vCPUs (Intel Xeon), summing to 21 s.", "VASP, AM05 relaxation in a fixed cell for the elastic constants, 4 runs (6 atoms, 4,508 k-points): from 4.8 min (1 step) to 47 min (2 steps) on 16 vCPUs (AMD EPYC), summing to 92 min.", "Together these used 25 vCPU-hours."]}}